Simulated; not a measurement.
{"formula": "CrTeBr", "space_group": "P3m1", "property": "orbital make-up of the electronic states", "method": {"name": "r²SCAN+rVV10, with Löwdin's projections of the states", "program": "our DFT code", "known_error": "In our tests on 61 crystals, our DFT code and VASP agreed within 0.05 eV on a centre and 1 point on a share nine times in ten, but another choice of orbitals often changes a share by 10 to 60% of itself, and typically moves a centre by 0.1 eV, or by 0.3 for an early metal's d and 0.7 for a metal's p."}, "notes": ["Our DFT code projects the states on free atoms' orbitals, made orthogonal by Löwdin's method, and our own script averages over energy, so counts and shares are approximate.", "A shell's centre is the mean energy of the middle 80% of its filled states, over all its element's atoms, and its marks are the means around their 10% and 90% points. Its count includes its share of the bonds, so a formally empty shell has one too.", "Energies are from the valence-band top, and states are counted down to −17 eV. A shell may have gaps between its marks, so its centre is a mean and needn't be a level. Weight in a distant band can pull a mark far out, and the centre too.", "The shares of the highest filled and the lowest empty state are means over any states that are degenerate with them. Those within 0.3 eV can differ, since a flatter band nearby can outweigh that state.", "The rest of the states lies in shells that aren't named, such as most elements' outer s, or in no orbital, as between the atoms. Most metals' empty p shells aren't projected on, so their neighbours' counts and shares take in part of that weight.", "These states are calculated without spin–orbit coupling, which would split Br 4p and Te 5p.", "The remaining notes are on the crystal's structure and ground state.", "Without a U, the gap in r²SCAN+rVV10 of a compound with moments on an open d shell can be several times too narrow.", "With spin–orbit coupling a gap in r²SCAN+rVV10 is usually too narrow, so it needn't be nearer the real one than the gap without.", "r²SCAN+rVV10 can choose the wrong magnetic order, or give one to a crystal that really has none."], "caution": "The crystal's structure or ground state is in some doubt; see the notes after the results.", "values": {"filled_shells": {"Cr 3d": {"electrons_per_atom": 4.8, "centre_eV": -2.06, "lower_mark_eV": -4.4, "upper_mark_eV": -0.9}, "Te 5s": {"electrons_per_atom": 1.8, "centre_eV": -10.78, "lower_mark_eV": -11.5, "upper_mark_eV": -7.7}, "Te 5p": {"electrons_per_atom": 4.3, "centre_eV": -2.24, "lower_mark_eV": -4.5, "upper_mark_eV": -0.9}, "Br 4p": {"electrons_per_atom": 5.4, "centre_eV": -4.02, "lower_mark_eV": -5.2, "upper_mark_eV": -2.0}}, "shares_within_0.3_eV_of_the_valence_band_top_percent": {"Te 5p": 61, "Cr 3d": 27, "Br 4p": 11, "the rest": 1}, "shares_within_0.3_eV_of_the_conduction_band_bottom_percent": {"Cr 3d": 55, "Te 5p": 30, "Br 4p": 8, "Te 5s": 1, "the rest": 5}, "shares_of_the_highest_filled_state_percent": {"Te 5p": 59, "Cr 3d": 26, "Br 4p": 14, "the rest": 1}, "shares_of_the_lowest_empty_state_percent": {"Cr 3d": 62, "Te 5p": 25, "Br 4p": 8, "the rest": 5}, "other_spins_edge_below_the_valence_band_top_eV": 0.47, "other_spins_edge_above_the_conduction_band_bottom_eV": 1.01, "top_and_bottom_have_opposite_spins": true}, "structure": {"cell": {"a": 3.771, "c": 6.477}, "sites": [["Cr", "1a", 0, 0, 0], ["Te", "1b", "1/3", "2/3", 0.24], ["Br", "1c", "2/3", "1/3", 0.7663]], "relaxed_in": "r²SCAN+rVV10", "starting_structure": "a calculated one from the Alexandria database"}, "ground_state": {"method": "r²SCAN+rVV10", "program": "our DFT code", "energy_above_hull_meV_per_atom": 0, "magnetic_order": "ferromagnetic", "kind_of_order_is_decided_in_this_method": false}, "notes_on_the_results": {"notes": ["The remaining notes are on the crystal's structure and ground state.", "The magnetic order is undecided, since the lowest states are too close to rank with confidence.", "The gap depends on the order: in r²SCAN+rVV10 and on the same k-points, another state, with opposed spins and no net moment, has a gap that is 0.24 eV wider."]}, "run_times": {"this_property": ["Our DFT code, r²SCAN+rVV10 single point with density of states (3 atoms, 405 k-points, 2,601-point k-mesh for the density of states, spin-polarised): 20 s on 16 vCPUs (Intel Xeon)."]}}